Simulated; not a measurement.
{"formula": "C4H8ClCuOS", "space_group": "P2_1/c", "property": "effective masses", "method": {"name": "r²SCAN+rVV10 without spin–orbit coupling or phonons, as the bare bands' conductivity masses, averaged over each edge's carriers at 300 K", "program": "The DFT code and BoltzTraP2 26.3.1", "known_error": "We have no test on bands as narrow as its holes', whose masses depend strongly on the functional, and whose real carriers often hop as small polarons, while in our tests the electrons' masses of 12 semiconductors were 8% off HSE06's."}, "notes": ["The layers lie in the bc plane.", "A carrier's mass is the harmonic mean over directions.", "The distance to the next band is the least at one k-point, among the states within 0.1 eV of the edge.", "Values are capped at 50 mₑ. A heavier mass is only rough, and the interpolation's noise can make it far too light.", "Coordinates of k are in the reciprocal axes of the conventional cell.", "The remaining notes are on the crystal's structure and ground state.", "r²SCAN binds monovalent Cu in halides too weakly against divalent Cu and the metal, by 0.3 to 0.5 eV for each Cu atom in our tests against measurement. So it makes the real CuCl, CuBr and CuI unstable, and halides with less Cu too stable.", "r²SCAN+rVV10 puts Cu's and Ag's filled d levels too high, so such a compound's gap is typically 0.6 to 1.1 eV too narrow, and can close."], "structure": {"cell": {"a": 9.166, "b": 6.382, "c": 11.144, "beta": 103.36}, "sites": [["Cu", "4e", 0.0114, 0.0627, 0.142], ["H", "4e", 0.1032, 0.0545, 0.4354], ["H", "4e", 0.2366, 0.2567, 0.489], ["H", "4e", 0.2645, -0.0057, 0.6748], ["H", "4e", 0.2717, 0.5973, 0.8107], ["H", "4e", 0.3289, 0.5161, 0.3382], ["H", "4e", 0.361, 0.1361, 0.1766], ["H", "4e", 0.363, 0.5881, 0.9704], ["H", "4e", 0.5068, 0.1861, 0.7445], ["C", "4e", 0.1943, 0.1463, 0.4141], ["C", "4e", 0.2895, 0.0876, 0.7592], ["C", "4e", 0.3174, 0.0068, 0.3892], ["C", "4e", 0.4028, 0.2414, 0.2551], ["O", "4e", 0.4401, 0.1242, 0.3662], ["S", "4e", 0.112, 0.1966, 0.7788], ["Cl", "4e", 0.159, 0.6523, 0.5425]], "relaxed_in": "r²SCAN+rVV10", "starting_structure": "a measured one from the Crystallography Open Database"}, "values": {"electron_mass_mₑ": 2.8, "electron_masses_by_direction_mₑ": {"along a": 1.8, "along b": 2.2, "normal to the ab plane": 14}, "electron_mass_within_layers_mₑ": 3.6, "electron_density_of_states_mass_mₑ": 3.0, "effective_density_of_conduction_states_at_300_K_per_cm3": 1.3e+20, "conduction_bottom_at": "Γ", "distance_to_the_next_conduction_band_eV": 0.0, "hole_mass_mₑ": 8.0, "hole_masses_by_direction_mₑ": {"along c": 3.6, "along b": 11, "normal to the bc plane": "over 50"}, "hole_mass_within_layers_mₑ": 5.4, "hole_density_of_states_mass_mₑ": 17, "effective_density_of_valence_states_at_300_K_per_cm3": 1.8e+21, "valence_top_at": "zone-boundary point k = (0.5, 0, 0)", "distance_to_the_next_valence_band_eV": 0.0}, "ground_state": {"method": "r²SCAN+rVV10", "program": "dft", "energy_above_hull_meV_per_atom": 141, "magnetic_order": "none"}, "notes_on_the_results": {"notes": ["The valence band comes within 0.02 eV of its top at Γ too.", "Holes, whose edge lies at the zone-boundary point k = (0.5, 0, 0): 3.58 mₑ along c, 11.1 along b and over 250 normal to the bc plane, with a harmonic mean of 8.02. Within the layers the mass runs from 3.58 mₑ along c to 11.1 along b, with a harmonic mean of 5.41. Their band comes within 0.02 eV of that edge at Γ, where the gap counts as direct. Their density-of-states mass, with all bands and valleys, is 17.4 mₑ. At the edge's own wavevector, the next band lies 0.02 eV lower. Among the states within 0.1 eV of the edge, that vertical distance falls to zero.", "The remaining notes are on the crystal's structure and ground state.", "Its volume ends 7% smaller than in the measured structure from which it began. The calculation leaves out thermal and zero-point expansion."]}, "run_times": {"this_property": ["r²SCAN+rVV10 single point with band energies, 7 runs (64 atoms, 18 k-points): from 8 s (bands at 1 k-point) to 75 s (bands at 198 k-points) on 16 vCPUs (AMD EPYC), summing to 4.8 min.", "BoltzTraP2, band interpolation and Boltzmann transport (64 atoms, 11 bands, 478 irreducible k-points): 11 s on 4 vCPUs (Intel Xeon).", "Together these used 78 vCPU-minutes."]}}